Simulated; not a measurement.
{"formula": "CaYPt2Ga2", "space_group": "P-3m1", "property": "optical response and colour of a metal", "method": {"name": "r²SCAN", "program": "dft", "known_error": "In our tests on 21 metals, its reflectance near 633 nm missed the measured one by 4 percentage points in the median, but by 19 to 28 in copper, TiN and AuAl₂, and in an earlier test by 38 in VN."}, "notes": ["The spectrum is that of independent particles, without local fields or spin–orbit coupling. The free electrons' damping isn't calculated, but taken as 0.1 eV. The transitions between bands are smeared by 0.1 eV, and their lifetimes, which would smooth peaks and dips, are left out.", "A reflectance is a flat surface's at normal incidence, and the colour is that of its mirror reflection in daylight. They and ε are means over polarisations. The film is free-standing and has that mean ε, and the sunlight is AM1.5G. The sphere is far smaller than the wavelength, and a value for a range is a mean over photon energy.", "The lowest plasmon is taken as the first energy at which ε₁ rises through zero with an ε₂ under 2, or under 5 if that zero is sharp. The strongest peak of energy loss can lie far higher. Over 8 eV ε₁ often grazes zero, so the plasmon can be many eV wide, and another zero could have counted. Its energy hasn't been tested against measurement."], "values": {"unscreened_plasma_energy_of_free_electrons_eV": 5.46, "least_unscreened_plasma_energy_over_polarisations_eV": 3.83, "polarisation_of_plasmon_and_onset": "across c", "lowest_plasmon_eV": 12.86, "interband_onset_eV": null, "reflectance_percent": {"450 nm": 41, "550 nm": 52, "633 nm": 62, "650 nm": 63}, "permittivity_at_633_nm": {"ε1": -9.1, "ε2": 9.1}, "interband_ε2": {"0.5 eV": 67, "0.75 eV": 28, "1 eV": 24, "1.25 eV": 22, "1.5 eV": 14, "2 eV": 8.0, "3 eV": 8.3, "5 eV": 6.3}, "plasmonic_quality_−ε1/ε2_at_633_nm": 1.0, "colour_CIELAB": {"L*": 78, "a*": 4, "b*": 12, "C*": 13}, "sunlight_absorbed_by_an_opaque_piece_percent": 36, "daylight_through_a_10_nm_film_percent": 50, "width_of_hyperbolic_range_eV": 0.0, "absorption_of_a_small_sphere_in_water_um2_per_um3": {"400 to 700 nm": 28, "700 to 1350 nm": 6.0}, "mean_interband_ε2_from_800_to_2500_nm": 27}, "structure": {"cell": {"a": 4.379, "c": 7.448}, "sites": [["Ca", "1a", 0, 0, 0], ["Y", "1b", 0, 0, 0.5], ["Pt", "2d", "1/3", "2/3", 0.2749], ["Ga", "2d", "1/3", "2/3", 0.7378]], "relaxed_in": "r²SCAN", "starting_structure": "a calculated one from the Alexandria database"}, "ground_state": {"method": "r²SCAN", "program": "dft", "energy_above_hull_meV_per_atom": 43, "magnetic_order": "none"}, "notes_on_the_results": {"notes": ["The free electrons' plasma energy is 5.46 eV (6.1 across c and 3.8 along c). The plasmon is given for light polarised across c, where the crystal conducts best. That polarisation's ε₁ first rises through zero at 3.35 eV, but with an ε₂ of 5.2 that is too damped to count as a plasmon. The lowest zero that is sharp, or has little loss, is the plasmon at 12.86 eV.", "Up to 8 eV, the mean ε₂ of the transitions between bands has local peaks of 8.8 at 3.2 eV and 7.0 at 5.3 eV. For light polarised across c, the ε₂ of the transitions between bands is already over 1 at 0.3 eV, the lowest energy that is looked at, so no onset is given. A clear window, in which it stays under 1 just above the plasmon, is looked for only where the plasmon lies under 5 eV.", "At 633 nm, by axis, ε is −13 + 11i across c and −1.3 + 5.7i along c. Depending on the polarisation, it reflects 73% across c and 39% along c, a contrast of 34 points.", "The absorption of a small sphere of it in water has no strong, clear peak between 0.5 and 5 eV. The sphere's plasmon needs ε₁ near −3.5 and a small ε₂.", "From 3.36 eV to 5.00 eV, ε₁ is negative for one polarisation and positive for another, and that is the widest of several such stretches. But to count as hyperbolic it has to be larger in size than ε₂ in both, and no such range is 0.05 eV wide. Within that stretch it comes nearest at 3.56 eV, where ε is 1.6 + 6.0i across c and −3.4 + 11i along c."]}, "run_times": {"this_property": ["r²SCAN single point with independent-particle optics (6 atoms, 576 k-points, 99 bands, k·p interpolation between the k-points): 87 s on 4 vCPUs (AMD EPYC)."]}}